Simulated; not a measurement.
{"formula": "AgPtGaO4", "space_group": "Imma", "property": "band gap under pressure", "method": {"name": "r²SCAN, from cells of slightly less and more volume with the shape and atoms relaxed, at 0 K", "program": "dft", "known_error": "In our tests of r²SCAN on nine mostly stiff crystals without moments, the gap's dE/d ln V was on average 1.0 eV from the measured one and its dE/dP 7 meV per GPa, though a soft crystal's error per GPa can be many times that."}, "notes": ["The slopes leave out spin–orbit coupling, which can change them.", "The remaining notes are on the crystal's structure and ground state.", "r²SCAN puts Cu's and Ag's filled d levels too high, so such a compound's gap is typically 0.8 to 1.5 eV too narrow, and can close."], "caution": "Some of these results are doubtful; see the notes after them.", "structure": {"cell": {"a": 6.01, "b": 6.388, "c": 8.816}, "sites": [["Ag", "4e", 0, 0.25, 0.6455], ["Pt", "4a", 0, 0, 0], ["Ga", "4c", 0.25, 0.25, 0.25], ["O", "8h", 0, 0.0474, 0.2292], ["O", "8i", 0.2114, 0.25, 0.0204]], "relaxed_in": "r²SCAN", "starting_structure": "a calculated one from the Alexandria database"}, "values": {"gap_slope_with_pressure_meV_per_GPa": -1.3, "gap_slope_with_log_volume_eV": 0.22, "least_direct_gap_slope_with_log_volume_eV": -2.12, "hydrostatic_bulk_modulus_GPa": 161}, "ground_state": {"method": "r²SCAN", "program": "dft", "energy_above_hull_meV_per_atom": 46, "band_gap_eV": 1.07, "band_gap_with_spin_orbit_eV": 1.12, "magnetic_order": "none"}, "notes_on_the_results": {"notes": ["With 2% less and more volume (steps of 0.02 in ln V), and the shape and atoms relaxed, the pressure changes by +3.36 and −3.07 GPa, which is a bulk modulus of 161 GPa. Each 1% of volume changes a by 0.46%, b by 0.18% and c by 0.36%.", "The r²SCAN gap changes by −5 meV when squeezed and by +3 meV when stretched, so dE/d ln V is 0.22 eV and dE/dP is −1.3 meV per GPa.", "The least direct gap changes by +43 meV when squeezed and by −42 meV when stretched, so its dE/d ln V is −2.12 eV and its dE/dP is 13.2 meV per GPa.", "A slope of under 1 eV in the volume is within the method's error, so even its sign is unsure."]}, "run_times": {"this_property": ["r²SCAN relaxation in a fixed cell, 6 runs (14 atoms, 6×6×6 k-mesh): from 9 s (1 step) to 14 s (4 steps) on 16 vCPUs (AMD EPYC), summing to 71 s.", "r²SCAN single point with band energies, 3 runs (14 atoms, 4×4×4 k-mesh, bands at 57 k-points): 13 to 14 s each on 4 vCPUs (AMD EPYC), summing to 40 s.", "Together these used 22 vCPU-minutes."]}}